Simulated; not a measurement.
{"formula": "NbPdZn2", "space_group": "P4/mmm", "property": "plasma frequency and Fermi velocity", "method": {"name": "r²SCAN", "program": "The DFT code and BoltzTraP2 26.3.1", "known_error": "In our tests on 28 metals, its plasma frequencies missed the measured ones by 13% in the median and were mostly too high, most of all in the magnets Fe and FeSn, at 1.7 and 2.6 times the measured."}, "notes": ["BoltzTraP2 interpolated the bands from 720 irreducible k-points. The sums over the Fermi surface are at 300 K, without spin–orbit coupling. The plasma frequency is Drude's, unscreened. All electrons are taken to have one mean free path λ, which isn't calculated. Correlations that make electrons heavier are left out."], "structure": {"cell": {"a": 2.913, "c": 7.033}, "sites": [["Nb", "1a", 0, 0, 0], ["Pd", "1b", 0, 0, 0.5], ["Zn", "2h", 0.5, 0.5, 0.2701]], "relaxed_in": "r²SCAN", "starting_structure": "a calculated one from the Alexandria database"}, "values": {"plasma_frequency_eV": 5.25, "rms_fermi_velocity_1e5_m_per_s": 6.35, "resistivity_times_mean_free_path_1e-16_ohm_m2": 12.0, "lowest_plasma_frequency_eV": 4.86, "highest_plasma_frequency_eV": 5.43, "resistivity_times_mean_free_path_along_best_axis_1e-16_ohm_m2": 11.1, "resistivity_times_mean_free_path_along_worst_axis_1e-16_ohm_m2": 14.6}, "ground_state": {"method": "r²SCAN", "program": "dft", "energy_above_hull_meV_per_atom": 84, "magnetic_order": "none"}, "notes_on_the_results": {"notes": ["The plasma frequency is 5.43 eV in the ab plane and 4.86 along c, with a root mean square of 5.25. On their own k-mesh, these sums have 0.39 states per eV and atom at the Fermi level.", "The resistivity times λ is 11.1 × 10⁻¹⁶ Ω m² in the ab plane and 14.6 along c, with a harmonic mean of 12.0."]}, "run_times": {"this_property": ["r²SCAN single point with band energies, 5 runs (4 atoms, 726 k-points): from 8 s (bands at 126 k-points) to 13 s (bands at 312 k-points) on 4 vCPUs (Intel Xeon), summing to 52 s.", "BoltzTraP2, band interpolation and Boltzmann transport, 3 runs (4 atoms): from 8 s (3 bands, 126 irreducible k-points) to 11 s (4 bands, 720 irreducible k-points) on 4 vCPUs (AMD EPYC), summing to 28 s.", "Together these used 5.3 vCPU-minutes."]}}